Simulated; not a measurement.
{"formula": "Ca3Ga2Ge3O12", "space_group": "Ia-3d", "property": "band gap", "method": {"name": "HSE06, without phonons or spin–orbit coupling, but for the values that name the coupling", "program": "dft", "known_error": "In our tests on crystals other than halides to which it gave 4 to 6 eV, HSE06 missed 14 measured band gaps by 0.4 eV on average, nearly always too narrow, and 28 edges of absorption by as much, either way."}, "structure": {"cell": {"a": 12.254}, "sites": [["Ca", "24c", 0.125, 0, 0.25], ["Ga", "16a", 0, 0, 0], ["Ge", "24d", 0.375, 0, 0.25], ["O", "96h", 0.0335, 0.0503, 0.6507]], "relaxed_in": "r²SCAN", "starting_structure": "a measured one from the Crystallography Open Database"}, "values": {"band_gap_eV": 5.12, "gap_type": "direct", "valence_top_at": "Γ", "conduction_bottom_at": "Γ", "least_direct_gap_eV": 5.12, "band_gap_with_spin_orbit_eV": 5.12}, "ground_state": {"method": "r²SCAN", "program": "dft", "energy_above_hull_meV_per_atom": 0, "band_gap_eV": 3.96, "magnetic_order": "none"}, "notes_on_the_results": {"notes": ["Spin–orbit coupling doesn't change the gap in r²SCAN on this structure, and so is taken not to change HSE06's."]}, "run_times": {"this_property": ["HSE06 single point with band energies (80 atoms, 2×2×2 k-mesh, bands at 1 k-point): 38 s on 32 vCPUs (AMD EPYC).", "r²SCAN+SOC single point with band energies (80 atoms, 3×3×3 k-mesh, with a search for the band edges over many further k-points): 79 s on 16 vCPUs (AMD EPYC).", "Together these used 41 vCPU-minutes.", "Of these, the runs added for a study of the band edges with spin–orbit coupling (methods run: r²SCAN+SOC) used 21 vCPU-minutes.", "A calculation may also rest on runs that weren't added for it."]}}